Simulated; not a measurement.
{"formula": "Ga2HfF6", "space_group": "P-3m1", "property": "orbital make-up of the electronic states", "method": {"name": "r²SCAN+rVV10, with Löwdin's projections of the states", "program": "our DFT code", "known_error": "In our tests on 61 crystals, our DFT code and VASP agreed within 0.05 eV on a centre and 1 point on a share nine times in ten, but another choice of orbitals often changes a share by 10 to 60% of itself, and typically moves a centre by 0.1 eV, or by 0.3 for an early metal's d and 0.7 for a metal's p."}, "notes": ["Our DFT code projects the states on free atoms' orbitals, made orthogonal by Löwdin's method, and our own script averages over energy, so counts and shares are approximate.", "A shell's centre is the mean energy of the middle 80% of its filled states, over all its element's atoms, and its marks are the means around their 10% and 90% points. Its count includes its share of the bonds, so a formally empty shell has one too.", "What a shell has below the lowest energy that is counted, as in the 2s bands of N, O and F, is left out, so its count can be short.", "Energies are from the valence-band top, and states are counted down to −12 eV, or −17 for Ga 4s. A shell may have gaps between its marks, so its centre is a mean and needn't be a level. Weight in a distant band can pull a mark far out, and the centre too.", "The shares of the highest filled and the lowest empty state are means over any states that are degenerate with them. Those within 0.3 eV can differ, since a flatter band nearby can outweigh that state.", "The rest of the states lies in shells that aren't named, such as most elements' outer s, or in no orbital, as between the atoms. Most metals' empty p shells aren't projected on, so their neighbours' counts and shares take in part of that weight.", "These states are calculated without spin–orbit coupling, which would split Hf 5d.", "The remaining notes are on the crystal's structure and ground state.", "The gap of a halide in r²SCAN+rVV10 is typically 25 to 35% too narrow, by our tests."], "values": {"filled_shells": {"Ga 4s": {"electrons_per_atom": 1.6, "centre_eV": -3.0, "lower_mark_eV": -8.5, "upper_mark_eV": -0.8}, "Ga 4p": {"electrons_per_atom": 0.7, "centre_eV": -4.08, "lower_mark_eV": -7.8, "upper_mark_eV": -1.1}, "Hf 5d": {"electrons_per_atom": 1.4, "centre_eV": -6.85, "lower_mark_eV": -8.2, "upper_mark_eV": -5.4}, "F 2p": {"electrons_per_atom": 5.5, "centre_eV": -5.97, "lower_mark_eV": -7.8, "upper_mark_eV": -5.0}}, "shares_within_0.3_eV_of_the_valence_band_top_percent": {"Ga 4s": 77, "Ga 4p": 13, "F 2p": 8, "the rest": 2}, "shares_within_0.3_eV_of_the_conduction_band_bottom_percent": {"Ga 4p": 84, "F 2p": 5, "Hf 5d": 2, "the rest": 9}, "shares_of_the_highest_filled_state_percent": {"Ga 4s": 78, "Ga 4p": 13, "F 2p": 9, "the rest": 1}, "shares_of_the_lowest_empty_state_percent": {"Ga 4p": 85, "F 2p": 4, "Hf 5d": 2, "the rest": 9}}, "structure": {"cell": {"a": 5.555, "c": 6.119}, "sites": [["Ga", "2d", "1/3", "2/3", 0.4191], ["Hf", "1a", 0, 0, 0], ["F", "6i", 0.1687, 0.8313, 0.1905]], "relaxed_in": "r²SCAN+rVV10", "starting_structure": "a calculated one from the Alexandria database"}, "ground_state": {"method": "r²SCAN+rVV10", "program": "our DFT code", "energy_above_hull_meV_per_atom": 177, "magnetic_order": "none"}, "run_times": {"this_property": ["Our DFT code, r²SCAN+rVV10 single point with density of states (9 atoms, 100 k-points, 1,296-point k-mesh for the density of states): 12 s on 16 vCPUs (AMD EPYC)."]}}